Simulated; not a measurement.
{"material": "amorphous SiO₂/largely crystalline HfO₂ with an oxide layer of 75% Al and 25% B", "family": "dipole layers between amorphous silica and largely crystalline hafnia", "design": {"dopant": "Al", "codopant": "B", "share": 25}, "added_cations_1e14_per_cm2": {"Al": 5.44, "B": 1.81}, "method": "Learned potentials made this structure. NEP89 quenched the two films, and PET-MAD relaxed them, and then, with every mass set to 25 u, melted the middle of the stack at 5000 K, held it at 3200 K for 4.5 ps, cooled it to 1400 K in 9 ps and then to 100 K, and relaxed it. r²SCAN at 500 eV (PAW, Γ point, dipole correction) then relaxed it for up to 12 steps, towards 0.12 eV/Å. Atoms tagged 0 stayed where the potentials put them, and those tagged 2 moved as one body. The undoped stacks' and crystalline oxides' values were calculated beforehand in the DFT code, with the same PAW files. A threshold shift is the vacuum step of a blank, which is the same stack with a layer of HfO₂, less this stack's.", "check_against_measurements": "This method missed its check: for six elements, differences between mean shifts were 0.32 V off, where 0.25 was allowed and predicting no change gives 0.44. That supports a large change's direction, and not its size. The other quantities are unchecked. Measured with Al alone, in other stacks: +40 mV for each 10¹⁴/cm² (Suarez-Segovia et al., IEEE Electron Device Letters), and +0.12 V for 0.56 nm of its oxide (Zheng et al., IEEE Transactions on Electron Devices, 2022). No measured shift was compared for B.", "limits": "There is no silicon channel, gate metal or fixed charge, and the layer was put at the interface by hand. The potentials have no explicit long-range electrostatics. PET-MAD's energies favour large dipoles more than r²SCAN's do, so it probably exaggerates differences between layers. The slab's free faces can set its gap. The melt's height is fixed by an assumed volume for each oxide, which the added thickness mostly repeats.", "note": "This is one small glass. Its step scatters from glass to glass by 0.6 to 1.2 V, depending on the layer, so only the mean of many is a prediction. A state's shares are as the DFT code divides it among the atoms, and another division would give other shares.", "zero_of_the_shifts": "The blank only adds HfO₂ to HfO₂, which should shift nothing, yet its vacuum step lies 0.26 ± 0.05 V from that of the stack with no layer, for an unknown cause. So the zero of these shifts is unsure by about that much, and those from the blank were mostly more negative than the measured ones.", "threshold_shift_of_all_cells_V": {"mean": 0.13, "standard_error": 0.077, "cells": 128, "mean_from_the_stack_with_no_layer": 0.394}, "r2SCAN": {"vacuum_step_hafnia_less_silica_eV": -1.753, "slab_gap_eV": 4.407, "highest_filled_state_shares": {"Si": 0.03, "O": 0.96, "Hf": 0.0, "Al": 0.01, "B": 0.0}, "lowest_empty_state_shares": {"Si": 0.0, "O": 0.46, "Hf": 0.53, "Al": 0.01, "B": 0.0}, "threshold_shift_V": 0.505, "largest_force_left_eV_per_angstrom": 0.079, "dopants": {"Al": {"effective_coordination_number": 4.2, "oxygen_bond_angstrom": 1.793, "share_of_its_oxygens_on_Si": 0.27, "share_of_its_oxygens_on_Hf": 0.73}, "B": {"effective_coordination_number": 2.92, "oxygen_bond_angstrom": 1.372, "share_of_its_oxygens_on_Si": 0.33, "share_of_its_oxygens_on_Hf": 0.5}}, "Si_O_Si_bridges": 41, "oxygens_on_one_Si": 14, "O_O_bonds": 0}, "structure_from_the_learned_potentials": {"cell_angstrom": [10.5, 10.5, 29.0], "elements": "Si O O O O O O Si O Si O O Si O Si Si O O O O O O O Si O Si Si Si O Si O O Si O Si O O O Si Si O O O O O O Si Si O O O O O O Si Si O O O O O Si Si O O O O Si O Si O Si Hf O O Hf O O Hf Hf Hf O O Hf O O Hf O O O O O O Hf Hf O O Hf O O O O O O O O Hf O O Hf O O Hf Hf O O Hf O O O O O O Hf O Hf O O O Hf O O O Hf Hf Hf Hf O O O O O Hf Hf O Al O O O Al O Al B O O O O Al O O B Al O Al", "tags": "11101010101011101001100101010110001111101001011000011100110100110100000121111222111222112121221211121112111222122122121122212111121221212121222211111111111111111111", "positions_angstrom": [[4.956, 7.5, 14.954], [0.525, 0.263, 10.643], [2.632, 5.662, 12.385], [4.388, 4.452, 6.346], [0.438, 4.52, 13.575], [7.135, 4.186, 6.278], [1.863, 6.212, 14.896], [8.097, 5.47, 6.654], [1.619, 2.027, 12.3], [2.338, 1.19, 6.09], [5.974, 1.32, 10.096], [5.652, 2.505, 7.723], [5.718, 7.37, 9.906], [6.992, 6.376, 10.226], [8.208, 3.156, 11.83], [0.326, 8.301, 8.715], [6.442, 1.058, 14.778], [5.387, 7.601, 8.323], [7.51, 8.94, 7.257], [3.683, 10.417, 10.875], [7.504, 8.54, 12.704], [2.685, 3.723, 8.058], [7.8, 0.941, 7.847], [0.551, 1.869, 11.111], [9.202, 10.196, 5.701], [4.447, 1.313, 10.786], [0.176, 9.542, 6.033], [1.977, 5.066, 13.749], [9.549, 5.746, 5.953], [2.984, 2.27, 13.167], [8.477, 4.455, 12.74], [5.148, 8.707, 6.061], [6.307, 1.23, 8.495], [0.181, 9.492, 7.647], [9.768, 9.714, 10.958], [4.491, 7.095, 13.478], [9.706, 8.499, 9.876], [4.443, 6.927, 10.813], [7.354, 5.031, 9.403], [5.132, 10.328, 6.318], [5.6, 8.965, 14.963], [1.743, 5.409, 6.118], [5.978, 4.854, 8.56], [2.815, 3.667, 14.013], [0.517, 6.892, 7.925], [3.565, 2.112, 9.692], [3.514, 7.02, 12.166], [0.481, 6.482, 6.351], [0.49, 7.967, 5.565], [2.345, 2.781, 5.632], [3.814, 0.568, 5.772], [6.244, 8.834, 10.305], [1.741, 8.558, 9.445], [9.578, 2.335, 11.56], [2.765, 4.144, 6.488], [6.256, 7.944, 6.993], [7.679, 3.763, 10.398], [1.963, 9.583, 17.633], [8.501, 5.274, 8.229], [4.266, 2.218, 12.158], [6.557, 0.323, 5.655], [7.849, 10.387, 6.586], [6.981, 9.57, 11.494], [9.978, 6.719, 12.45], [1.267, 0.123, 5.46], [0.988, 2.615, 9.757], [5.297, 0.058, 7.943], [2.272, 2.344, 8.803], [1.971, 1.234, 7.674], [5.749, 4.013, 7.169], [7.004, 6.656, 6.374], [9.632, 5.418, 13.281], [10.013, 2.256, 23.104], [2.608, 9.427, 15.055], [9.258, 3.962, 16.207], [1.186, 5.91, 19.144], [3.182, 1.08, 14.227], [3.615, 4.005, 23.531], [2.173, 7.503, 22.009], [4.764, 5.753, 23.097], [7.616, 4.93, 15.666], [5.21, 7.431, 18.722], [8.582, 1.277, 17.095], [10.011, 5.755, 23.113], [6.013, 5.754, 21.512], [6.055, 0.503, 23.478], [10.262, 2.472, 16.925], [1.847, 3.932, 19.87], [8.863, 7.506, 23.54], [8.292, 10.367, 10.926], [8.867, 0.512, 23.539], [1.721, 0.548, 19.78], [8.864, 4.004, 23.534], [4.762, 9.25, 23.103], [0.887, 9.116, 19.212], [0.763, 9.248, 21.528], [7.301, 3.897, 19.885], [4.874, 6.05, 17.497], [7.616, 7.592, 19.861], [0.806, 4.007, 23.477], [4.555, 10.154, 19.144], [3.804, 2.226, 19.208], [8.816, 6.151, 14.568], [3.291, 9.252, 21.715], [1.957, 7.558, 19.961], [3.86, 7.383, 16.201], [1.807, 7.873, 16.054], [8.542, 2.256, 21.715], [0.807, 0.505, 23.478], [7.428, 7.505, 22.006], [2.715, 5.381, 17.868], [3.615, 7.503, 23.53], [10.014, 9.254, 23.115], [7.967, 5.693, 19.304], [8.541, 9.257, 21.728], [3.287, 5.754, 21.714], [9.293, 8.169, 13.672], [0.77, 2.254, 21.522], [4.834, 4.277, 18.529], [7.294, 0.604, 19.827], [0.761, 5.758, 21.526], [3.294, 2.252, 21.721], [6.056, 4.01, 23.478], [5.804, 2.579, 19.326], [3.616, 0.501, 23.534], [6.226, 9.1, 19.185], [0.222, 0.93, 15.808], [6.81, 9.735, 17.388], [9.922, 2.109, 19.001], [7.429, 0.506, 22.011], [9.815, 5.33, 18.941], [8.54, 5.756, 21.725], [6.055, 7.5, 23.474], [9.446, 10.041, 16.299], [7.426, 4.006, 22.006], [3.224, 0.587, 18.162], [4.762, 2.253, 23.11], [10.189, 9.372, 12.463], [6.016, 2.26, 21.527], [10.455, 8.493, 15.38], [0.805, 7.506, 23.487], [6.016, 9.249, 21.521], [2.177, 4.003, 22.005], [2.178, 0.502, 22.007], [0.726, 7.422, 17.82], [3.081, 3.721, 18.508], [4.097, 0.398, 16.292], [6.694, 3.419, 14.841], [6.005, 1.868, 17.578], [8.682, 0.833, 18.803], [7.267, 2.251, 12.823], [2.371, 9.353, 10.8], [3.262, 0.084, 15.137], [8.246, 9.696, 14.794], [5.896, 6.272, 15.554], [7.06, 5.491, 17.557], [2.539, 8.272, 12.115], [1.028, 2.263, 19.686], [6.006, 10.434, 12.414], [9.618, 9.813, 18.479], [6.789, 2.268, 14.126], [6.661, 9.887, 13.947], [1.741, 2.527, 17.817], [5.958, 0.527, 16.471]]}, "structure_after_r2SCAN": {"cell_angstrom": [10.5, 10.5, 29.0], "elements": "Si O O O O O O Si O Si O O Si O Si Si O O O O O O O Si O Si Si Si O Si O O Si O Si O O O Si Si O O O O O O Si Si O O O O O O Si Si O O O O O Si Si O O O O Si O Si O Si Hf O O Hf O O Hf Hf Hf O O Hf O O Hf O O O O O O Hf Hf O O Hf O O O O O O O O Hf O O Hf O O Hf Hf O O Hf O O O O O O Hf O Hf O O O Hf O O O Hf Hf Hf Hf O O O O O Hf Hf O Al O O O Al O Al B O O O O Al O O B Al O Al", "tags": "11101010101011101001100101010110001111101001011000011100110100110100000121111222111222112121221211121112111222122122121122212111121221212121222211111111111111111111", "positions_angstrom": [[5.287, 7.466, 14.923], [0.386, 0.458, 10.387], [2.998, 5.521, 12.424], [4.388, 4.452, 6.346], [0.626, 4.562, 13.334], [7.135, 4.186, 6.278], [2.082, 6.084, 14.87], [8.097, 5.47, 6.654], [1.655, 1.888, 12.266], [2.338, 1.19, 6.09], [5.996, 1.302, 10.094], [5.652, 2.505, 7.723], [5.801, 7.404, 9.88], [7.039, 6.39, 10.209], [8.266, 3.228, 11.86], [0.326, 8.301, 8.715], [6.722, 0.996, 14.759], [5.387, 7.601, 8.323], [7.51, 8.94, 7.257], [3.795, 10.285, 10.887], [7.749, 8.56, 12.656], [2.685, 3.723, 8.058], [7.8, 0.941, 7.847], [0.573, 1.932, 11.062], [9.202, 10.196, 5.701], [4.467, 1.232, 10.752], [0.176, 9.542, 6.033], [2.165, 4.965, 13.701], [9.549, 5.746, 5.953], [3.021, 2.14, 13.126], [8.558, 4.518, 12.815], [5.148, 8.707, 6.061], [6.307, 1.23, 8.495], [0.181, 9.492, 7.647], [9.832, 9.809, 10.828], [4.815, 7.122, 13.431], [9.658, 8.548, 9.808], [4.518, 6.994, 10.781], [7.362, 5.034, 9.398], [5.132, 10.328, 6.318], [5.952, 8.93, 14.999], [1.743, 5.409, 6.118], [5.978, 4.854, 8.56], [2.857, 3.511, 14.011], [0.517, 6.892, 7.925], [3.55, 1.979, 9.663], [3.742, 6.944, 12.219], [0.481, 6.482, 6.351], [0.49, 7.967, 5.565], [2.345, 2.781, 5.632], [3.814, 0.568, 5.772], [6.369, 8.85, 10.274], [1.706, 8.546, 9.526], [9.662, 2.48, 11.595], [2.765, 4.144, 6.488], [6.256, 7.944, 6.993], [7.69, 3.815, 10.444], [2.358, 9.486, 17.556], [8.501, 5.274, 8.229], [4.294, 2.134, 12.114], [6.557, 0.323, 5.655], [7.849, 10.387, 6.586], [7.101, 9.569, 11.474], [10.096, 6.744, 12.248], [1.267, 0.123, 5.46], [1.064, 2.782, 9.79], [5.297, 0.058, 7.943], [2.272, 2.344, 8.803], [1.971, 1.234, 7.674], [5.749, 4.013, 7.169], [7.004, 6.656, 6.374], [9.817, 5.472, 13.147], [10.398, 2.166, 23.012], [2.942, 9.273, 14.964], [9.635, 3.899, 16.051], [1.568, 5.816, 19.075], [3.29, 0.978, 14.194], [4.001, 3.915, 23.438], [2.558, 7.414, 21.917], [5.149, 5.663, 23.005], [8.002, 4.894, 15.54], [5.634, 7.318, 18.61], [8.929, 1.26, 17.055], [10.397, 5.666, 23.02], [6.398, 5.664, 21.42], [6.44, 0.413, 23.386], [10.619, 2.416, 16.839], [2.24, 3.84, 19.786], [9.249, 7.417, 23.447], [8.355, 10.447, 10.94], [9.252, 0.422, 23.447], [2.113, 0.458, 19.693], [9.25, 3.914, 23.442], [5.147, 9.161, 23.01], [1.265, 9.028, 19.12], [1.148, 9.159, 21.435], [7.673, 3.804, 19.782], [5.255, 5.945, 17.392], [8.01, 7.495, 19.775], [1.192, 3.917, 23.385], [4.942, 10.018, 19.017], [4.173, 2.137, 19.168], [9.179, 6.221, 14.507], [3.676, 9.162, 21.623], [2.342, 7.469, 19.872], [4.17, 7.262, 16.13], [2.093, 7.781, 15.986], [8.928, 2.167, 21.623], [1.192, 0.416, 23.385], [7.814, 7.416, 21.913], [3.096, 5.294, 17.807], [4.0, 7.414, 23.437], [10.399, 9.165, 23.022], [8.342, 5.592, 19.199], [8.927, 9.168, 21.636], [3.672, 5.664, 21.622], [9.615, 8.223, 13.537], [1.155, 2.165, 21.429], [5.228, 4.153, 18.381], [7.678, 0.525, 19.741], [1.146, 5.668, 21.433], [3.679, 2.163, 21.628], [6.441, 3.92, 23.385], [6.175, 2.463, 19.232], [4.001, 0.412, 23.441], [6.63, 8.998, 19.099], [0.54, 0.855, 15.75], [7.257, 9.62, 17.303], [10.324, 2.043, 18.93], [7.815, 0.417, 21.919], [10.194, 5.23, 18.862], [8.926, 5.667, 21.632], [6.44, 7.41, 23.381], [9.724, 9.994, 16.238], [7.812, 3.917, 21.913], [3.616, 0.505, 18.074], [5.147, 2.164, 23.018], [10.452, 9.412, 12.265], [6.401, 2.17, 21.435], [10.766, 8.475, 15.294], [1.191, 7.416, 23.395], [6.401, 9.16, 21.428], [2.563, 3.914, 21.912], [2.564, 0.413, 21.914], [1.056, 7.343, 17.767], [3.467, 3.623, 18.412], [4.385, 0.294, 16.173], [6.954, 3.358, 14.922], [6.25, 1.643, 17.525], [9.083, 0.781, 18.746], [7.352, 2.282, 12.821], [2.598, 9.103, 10.836], [3.514, -0.028, 15.058], [8.579, 9.72, 14.677], [6.258, 6.243, 15.467], [7.468, 5.408, 17.436], [2.658, 8.111, 12.22], [1.433, 2.174, 19.59], [6.125, 10.364, 12.447], [10.0, 9.759, 18.412], [6.996, 2.238, 14.159], [6.956, 9.85, 13.899], [2.127, 2.435, 17.728], [6.251, 0.327, 16.389]]}, "run_times": ["melt and quench of 2 cells with the learned potential PET-MAD, 64 runs (164 atoms): 2,180 to 7,327 s each on 4 vCPUs (AMD EPYC, Intel Xeon).", "r²SCAN relaxation, 128 runs (164 atoms): 112 to 1,046 s each on 16 vCPUs (AMD EPYC, Intel Xeon).", "HSE06 single point, 4 runs (164 atoms): 366 to 703 s each on 16 vCPUs (AMD EPYC)."]}